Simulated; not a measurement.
{"formula": "In(TeO3)Br", "space_group": "P2_1/c", "property": "refractive index and optical absorption", "method": {"name": "r²SCAN+rVV10 by independent particles, moved to HSE06's gap, without excitons, local fields, phonons or spin–orbit coupling", "program": "dft", "known_error": "In our tests on 54 crystals with direct gaps over 1.2 eV, it missed the refractive index measured below the gap by 3% on average, while Abbe numbers were about a quarter too high, and absorption near the edge was often only half the measured."}, "notes": ["Local fields would lower the index and the absorption most for light polarised perpendicular to its layers. In our tests on four layered semiconductors, that index less the one within the layers was 0.2 to 0.6 too high, so a large birefringence may be half the real one, and a small one many times too small or of the wrong sign. If p, d or f levels of Te form a band edge, spin–orbit coupling mixes them, which can brighten a weak or forbidden transition, though not one that parity forbids, and can shrink the spread between polarisations.", "The remaining notes are on the crystal's structure and ground state.", "The gap in r²SCAN+rVV10 is typically 20 to 30% too narrow, by our tests."], "caution": "Some of these results are doubtful; see the notes after them.", "values": {"refractive_index_at_long_wavelengths": 2.07, "electronic_permittivity": 4.3, "refractive_index_at_589_nm": 2.14, "refractive_index_at_589_nm_by_polarisation": {"along b": 2.05, "perpendicular to the bc plane": 2.11, "along c": 2.24}, "birefringence_at_long_wavelengths": 0.174, "birefringence_at_589_nm": 0.19, "abbe_number": 25, "onset_of_direct_absorption_at_1_per_μm_eV": 4.31, "onset_above_band_gap_eV": 0.12, "onset_of_direct_absorption_at_10_per_μm_eV": 4.68, "direct_absorption_at_589_nm_per_μm": 0, "efficiency_of_an_ideal_solar_cell_0.5_μm_thick_by_direct_absorption_percent": 0.0}, "structure": {"cell": {"a": 8.557, "b": 6.874, "c": 7.219, "beta": 103.05}, "sites": [["In", "4e", 0.1714, 0.2496, 0.2963], ["Te", "4e", 0.196, 0.7281, 0.5526], ["Br", "4e", 0.414, 0.2081, 0.6127], ["O", "4e", 0.0298, 0.2141, 0.5083], ["O", "4e", 0.1733, 0.5552, 0.7498], ["O", "4e", 0.176, 0.5544, 0.3444]], "relaxed_in": "r²SCAN+rVV10", "starting_structure": "a calculated one from the Materials Project"}, "ground_state": {"method": "r²SCAN+rVV10", "program": "dft", "energy_above_hull_meV_per_atom": 0, "magnetic_order": "none"}, "notes_on_the_results": {"notes": ["Every transition is moved up by 0.77 eV, which makes the least direct gap 4.23 eV, as in HSE06. The band gap in HSE06 is 4.19 eV, and without phonons nothing is absorbed between the two.", "The transition across r²SCAN+rVV10's least direct gap, at Γ, is weak: its Kane energy 2|p|²/m is 0.03 eV, as a mean over polarisations. The first transition at that point whose mean Kane energy is 1 eV or more lies 0.91 eV higher.", "Some polarisation reaches 1 per μm at 4.28 eV, and at 4.41 eV all of them do, a spread of 0.14 eV. The first polarisation lies at 26° from a and the last at 17° from c, 86° apart.", "Up to 11 eV, the mean ε₂, smoothed by 0.1 eV, has peaks of 5.1 at 6.1 eV, 5.0 at 7.7 eV, 4.0 at 9.1 eV and 4.1 at 10.4 eV.", "Spin–orbit coupling, which is left out, narrows the least direct gap by 0.16 eV, and may move the onsets by as much.", "The onsets share the error of HSE06's gap. In our tests on crystals other than halides to which it gave 4 to 6 eV, HSE06 missed 14 measured band gaps by 0.4 eV on average, nearly always too narrow, and 28 edges of absorption by as much, either way."]}, "run_times": {"this_property": ["HSE06 single point with band energies (24 atoms, 18 k-points, bands at 6 k-points): 39 s on 16 vCPUs (AMD EPYC).", "r²SCAN+rVV10 single point with independent-particle optics, 2 runs (24 atoms, 40 k-points): 22 s (1 k-point for the optics, 41 empty bands) and 4.1 min (83 empty bands, k·p interpolation between the k-points) on 16 vCPUs (AMD EPYC).", "Together these used 81 vCPU-minutes."]}}